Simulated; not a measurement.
{"formula": "BaZn3V2O8(OH)2", "space_group": "R-3m", "property": "point defect", "of": {"defect": "La on Ba's site"}, "method": {"name": "r²SCAN supercell at one k-point, searched from several starting structures in PBEsol, corrected for its size, and set against HSE06's band edges", "program": "VASP 6.6.1, with our DFT code for the band edges and the permittivity, and pydefect 0.10.1 for the correction"}, "notes": ["The remaining notes are on the crystal's structure and ground state.", "In our tests on thirteen oxides of pentavalent V, the gap in r²SCAN was from 13% narrower than the measured one to 30% wider, and more often wider."], "caution": "Some of these results are doubtful; see the notes after them.", "values": {"stable_charges": null, "transition_levels": null}, "structure": {"cell": {"a": 5.941, "c": 20.941}, "sites": [["Ba", "3a", 0, 0, 0], ["Zn", "9d", 0.5, 0, 0.5], ["V", "6c", 0, 0, 0.4121], ["O", "6c", 0, 0, 0.2102], ["O", "6c", 0, 0, 0.3326], ["O", "18h", 0.1607, 0.8393, 0.562], ["H", "6c", 0, 0, 0.2577]], "relaxed_in": "r²SCAN", "starting_structure": "a measured one from the Crystallography Open Database"}, "ground_state": {"method": "r²SCAN", "program": "our DFT code", "energy_above_hull_meV_per_atom": 0, "magnetic_order": "none"}, "notes_on_the_results": {"notes": ["By its imaginary polar vibration the perfect crystal would distort at 0 K, and these numbers are for the undistorted form.", "Charges from +1 to −3 were calculated, in a supercell of 72 atoms whose images lie 9.8 Å apart. There, at one mean-value k-point, away from Γ, VASP relaxed 20 defect structures with PBEsol, and then, with r²SCAN, the best at each charge that the defect held. A relaxation stops, often at its first step in the second functional, once it is predicted to gain under 4 meV more in the first or 8 meV in the second, and that gain is counted. One that runs out of steps may have up to 50 meV left. The size correction (after Kumagai and Oba) uses a static permittivity taken as 12 to 54 by axis. In our DFT code's perturbation theory with r²SCAN a polar vibration is imaginary, at 21i cm⁻¹, so the crystal has no static permittivity of its own, and that vibration is taken as real and very soft.", "The band edges are HSE06's, by our DFT code, 4.7 eV apart. Aligned by the mean electrostatic potential, HSE06's valence-band top lies 0.90 eV below r²SCAN's, and its conduction-band bottom 0.53 eV above r²SCAN's, whose gap is 3.22 eV with the supercell's settings. Unless it is said below, a deep level stays put while those edges move, so its depth changes by that edge's shift.", "The defect's levels aren't settled, since at a charge of −3 the whole cell rearranged. Started from the same rearrangement, the perfect supercell gains nothing that matters in PBEsol, so the rearrangement is the defect's own, and reaches too far for this cell.", "The study goes on without counting those runs of the defect, so none of the numbers below is settled. That leaves no calculated state at a charge of −3, though one there may be stable. It may lie far lower, so any formation energy below may be far too high, and any charge beyond those that were calculated is a guess. As the Fermi level rises through the gap, the defect's charge goes from +1 to −1, then −2. (+1/−1) lies 3.70 eV above the valence-band top and 0.96 eV below the conduction-band bottom. It takes more than one electron at once (negative U), and there the charge 0 lies 0.14 eV higher. (−1/−2) lies 3.99 eV above the valence-band top and 0.66 eV below the conduction-band bottom. A missing state could only deepen the donor level.", "At a charge of +1, it has 9 O at 2.56 to 3.15 Å, where Ba had 12 O at 2.82 to 3.43 Å (of which 3 O are now 4.02 to 4.21 Å away), and lies 0.5 Å off the site. At a charge of −1, with two unpaired electrons and 93% of the atoms' spin on two V, it has 8 O at 2.43 to 2.92 Å, where Ba had 12 O at 2.82 to 3.43 Å (of which 4 O are now 3.75 to 4.25 Å away), and lies 0.6 Å off the site. At a charge of −2, with one unpaired electron and 81% of the atoms' spin on three V, it has 8 O at 2.43 to 2.93 Å, where Ba had 12 O at 2.82 to 3.43 Å (of which 4 O are now 3.74 to 4.27 Å away), and lies 0.5 Å off the site.", "Formation energy, not settled: 0.40 eV with the Fermi level in mid-gap (−1.93 eV at the valence-band top and 0.15 eV at the conduction-band bottom), under the conditions of growth that favour the defect most, with chemical potentials, counted from the elements at 0 K, of −7.92 eV for La and −6.13 eV for Ba, in equilibrium with H₂ gas at 1000 K and 1 bar, solid Zn₂VO₄(OH) from the Materials Project, solid ZnO from the Materials Project and solid LaVO₄ from the Materials Project. Where the energy is below zero, the defect would form until it had moved the Fermi level.", "At a charge of −1 the defect can capture a hole from the valence-band top, which frees 3.56 eV. Its luminescence isn't settled, since its levels aren't, so these numbers are only for information. The atoms then move, by 2.2 amu^½ Å in mass-weighted distance, and give 0.75 eV to phonons, so the emission peaks at 2.82 eV. Of that relaxation, 0.34 eV is the correction for the cell's size, mostly for the ions' polarisation beyond it. The motion and its forces are only those within the cell. By the forces that set off that motion, the phonons' mean energy is 91 meV, and so the Huang–Rhys factor is 8.2. That makes the band 0.61 eV wide at half its height in the cold, and 0.63 eV at 300 K. The two states' parabolas cross 2.7 eV up, which is the classical barrier to capture without light. Any error in HSE06's gap passes into these energies. This capture is at the level (0/−1), 3.56 eV above the valence-band top and 1.10 eV below the conduction-band bottom. That isn't among the levels above, since the state at a charge of 0 misses being stable by 0.14 eV where it comes nearest. In that state, with one unpaired electron and 88% of the atoms' spin on two V, it has 8 O at 2.48 to 2.87 Å, where Ba had 12 O at 2.82 to 3.43 Å (of which 4 O are now 3.73 to 4.17 Å away), and lies 0.5 Å off the site.", "At a charge of 0, −1 and −3 at least one starting structure didn't settle, or rearranged the whole cell, and is left out. Where La has a partly filled d or f shell, its levels are less sure, since r²SCAN misplaces such a shell. The spin isn't settled, since with three unpaired electrons the charge of −2 lies only about 0.05 eV higher than with one.", "Each charge's spin was chosen at a k-point that splits degenerate levels, and in PBEsol unless another came close there, so a higher one may be the true one. This La has its usual valence at a charge of +1, so at −2 the last electrons may be trapped on the host's atoms beside it. Only the nearest neighbours are listed, so longer bonds may be left out."], "on_the_method": {"known_error": "Twenty donors' levels were 0.15 eV from measured ones on average, but the seven deeper than 0.1 eV were 0.4 off and the worst 1.4; formation energies were 0.5 eV off for Schottky and Frenkel pairs, nearly all in halides, and a like calculation of neutral oxygen vacancies was 0.8 eV off."}}, "run_times": {"this_property": ["Our DFT code, r²SCAN single point (18 atoms, 50 k-points): 10 s on 4 vCPUs (AMD EPYC).", "Our DFT code, HSE06 single point with band energies (18 atoms, 25 k-points, bands at 3 k-points): 56 s on 16 vCPUs (AMD EPYC).", "Our DFT code, r²SCAN single point with band energies (18 atoms, 108 k-points, bands at 4 k-points): 11 s on 4 vCPUs (AMD EPYC).", "Our DFT code, r²SCAN DFPT Γ-point phonons, permittivity and Born charges with their ground state (18 atoms, 50 k-points, further k-points of its own for the field's response): 32 s on 16 vCPUs (AMD EPYC).", "pydefect, finite-size charge corrections, 21 runs: 2 to 4 s each on 4 vCPUs, summing to 58 s.", "Its runs, timed or not, include those on the perfect crystal, and any on an element, but not those behind its hull of competing phases."]}}